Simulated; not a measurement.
{"formula": "Li2TcF6", "space_group": "P4_2/mnm", "property": "band gap", "method": {"name": "HSE06, without phonons or spin–orbit coupling", "program": "dft", "known_error": "In our one test on a magnet of a 4d or 5d metal HSE06's gap was about 2 eV wider than the measured one, and in 44 magnetic insulators of 3d metals it missed by 0.7 eV on average."}, "notes": ["Excitations within a partly filled d shell can absorb light far below this gap.", "The remaining notes are on the crystal's structure and ground state.", "r²SCAN can choose the wrong magnetic order, or give one to a crystal that really has none."], "caution": "The crystal's structure or ground state is in some doubt; see the notes after the results.", "values": {"band_gap_eV": 4.37, "gap_type": "direct", "valence_top_at": "Γ", "conduction_bottom_at": "Γ", "least_direct_gap_eV": 4.37}, "structure": {"cell": {"a": 4.657, "c": 9.062}, "sites": [["Li", "4e", 0, 0, 0.3378], ["Tc", "2a", 0, 0, 0], ["F", "4f", 0.2955, 0.2955, 0], ["F", "8j", 0.3041, 0.3041, 0.3397]], "relaxed_in": "r²SCAN", "starting_structure": "a calculated one from the Open Quantum Materials Database"}, "ground_state": {"method": "r²SCAN", "program": "dft", "energy_above_hull_meV_per_atom": 0, "band_gap_eV": 2.73, "magnetic_order": "antiferromagnetic", "kind_of_order_is_decided_in_this_method": false}, "notes_on_the_results": {"notes": ["The valence bands are as high at Z, to within 0.01 eV.", "The remaining notes are on the crystal's structure and ground state.", "The magnetic order is undecided, since the lowest states are too close to rank with confidence.", "The gap depends on the order: in r²SCAN and on the same k-points, another state, with a net moment of 3.0 μB per formula unit, has a gap that is 0.07 eV narrower."]}, "run_times": {"this_property": ["HSE06 single point with band energies (18 atoms, 75 k-points, bands at 7 k-points, spin-polarised): 37 s on 16 vCPUs (Intel Xeon)."]}}